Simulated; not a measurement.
{"subject": "A step of wet etching: the Si–Ge bond of SiH₂(OH)–GeH₃, attacked in water by F⁻, with 3 further water molecules", "context": "The cluster is a free molecule that stands for one site of SiGe, with no lattice to hold it. The etchant is met in ammonium fluoride and buffered HF. Clusters and etchants are crossed systematically, so this needn't be a workable etch, and one step's rate isn't a film's etch rate.", "cluster_smiles": "O[SiH2:1][GeH3:2]", "etchant_smiles": "[F-:3]", "numbered_atoms": "1 is the centre, 2 leaves it, and 3 or an atom like it attacks. Protons on N, O, S and halogens are free to move, so the names are of the starting forms.", "total_charge": -1, "method": {"search": "A learned potential (OrbMol-v2), with a correction for the solvent that we fitted to DFT, searched at random for the complexes, intermediates and saddles, with protons passing directly or by way of the other molecules. It kept only paths on which the named etchant breaks the named bond, though a water may bind the centre too, and which leave the cluster's other bonds whole. So an attack by another of the molecules, on another bond or on a capping group may be faster. Most of that search ran on a quicker network that we taught to copy the potential, which then refined the lowest. All structures are closed shells, so no path by way of radicals, or of the solid's own electrons and holes, was searched.", "structures_and_vibrations": "B3LYP-D4 in PySCF, in a C-PCM continuum of water with SMD's radii (but at least 2 Å for metals), then converged the lowest candidates, followed each saddle downhill to both its ends by relaxations in short steps, and gave the vibrations, by differences of its forces. Its basis is def2-SVP on H to F, and def2-TZVP on heavier atoms without the main groups' f functions, with diffuse functions on N, chalcogens and halogens. Every structure, vibration and energy here is from DFT or beyond. ", "energies": "Final energies are single points by PySCF, in the def2-TZVPD basis with density fitting, in SMD's continuum of water at 25 °C, with SMD18's radii for Br and I and at least 2 Å for each metal. Elements past Kr have def2's scalar-relativistic core potentials, and there is no other relativity, no spin–orbit coupling and no counterpoise correction. The second continuum is C-PCM, with 1.2 times the van der Waals radii (1.32 Å for H, and at least 2.4 Å for metals) and no surface tensions. The values in a vacuum are on the same structures. There most ions with two or more negative charges don't bind their last electrons, which only the basis holds in. CCSD(T) is a composite estimate of its basis limit in a vacuum, with ωB97M-V's solvation energy added: Hartree–Fock in quadruple zeta, MP2's correlation extrapolated from triple and quadruple zeta (both by PySCF), and Psi4's DLPNO-CCSD(T) less its local MP2 in triple zeta, with its normal cut-offs, but for a tight one on pairs and looser ones on triples. The bases are jun-cc-pV(n+d)Z for H, B to F and Al to Cl, cc-pwCVnZ for the d block, and aug-cc-pwCVnZ less its highest diffuse shell for the heavier p block, with core potentials from Cu on. The d block's outer cores and the heavier p block's d shells are correlated, and other cores are frozen. On 14 small reactions of ours, the local approximation was 0.014 eV (0.6% of their mean size) from canonical CCSD(T) on average, and at most 0.04 eV (3%), and bound every complex a little too weakly.", "charges_and_bond_orders": "Charges, Wiberg's bond orders (both in intrinsic atomic orbitals) and frontier levels are ωB97M-V's in SMD. Atoms are numbered by their lines in that point's own structure, and angles are in degrees.", "free_energies": "A free energy adds to each method's energy the zero-point and thermal terms of a rigid rotor and harmonic oscillator, with Grimme's free-rotor entropy for soft modes, at 1 mol/L. Each state is the lowest arrangement that was found for it, with no symmetry number or entropy of conformers, so values are for one bond. Changes of conformer and of hydrogen bonds, the moves of protons away from an intermediate's centre or within the reactants' and products' complexes, and a metal's uptake of water are all taken to be fast.", "barriers_and_rates": "The barrier is the largest rise in free energy along the path, from the separate reactants, their complex, or any intermediate that is reached before that rise's top. B3LYP-D4, with estimated thermal terms, judges which minima off the path are so reached. But where such a minimum seemed deep enough to raise the barrier, and its way in lay within about 30 kJ/mol of that top, ωB97M-V at 25 °C settles it for all methods. Every method's barrier is along the path that is lowest by ωB97M-V, which needn't be its own lowest. Rates are Eyring's, with no tunnelling or recrossing. The continuum is that of pure water at 25 °C at every temperature, which is a rough stand-in for a hot or concentrated bath, and its own entropy is counted in the energy. Bringing molecules together costs a gas's entropy here, so a barrier from the separate reactants probably grows too fast with temperature, by roughly 15 kJ/mol in 100 K, and these rates give no reliable activation energy."}, "known_errors": "These calculations missed their check against measurements, in every method. On 31 measured rates of molecules in water, ωB97M-V's barriers are 13 kJ/mol (17%) off on average, which is over a hundredfold in rate. It orders 49 of 53 clearly different pairs of molecules' rates rightly, but its differences are about as far off as the measured ones are large. Against 19 etch rates of Si, Ge and their compounds, each taken as one site's barrier, it's 27 kJ/mol (30%) off, and orders only 16 of 21 clear pairs rightly, so it doesn't predict selectivities. Its 22 activation energies are 30 kJ/mol (51%) too low on average. No molecule tested an oxidation, fluoride's attack on Si, or any bond of Si or Ge but Si–O, and nothing tested HfO₂, ZrO₂, a low-k film or any III–V compound but AlN. For bonds of Ge, ωB97M-V rightly makes SiGe slower than Si in TMAH, but with a barrier 40 kJ/mol (46%) too high. That of Ge in H₂O₂ is 57 (83%) too high, which wrongly makes it slower than Si there, though it really etches far faster. In our own tests, three new searches in place of the one, with an earlier and less thorough way of following them up, moved 102 barriers by 4 kJ/mol (6%) on average, 13 of them by over 10, and by at most 26. Converging and vibrating the structures again in a triple-zeta basis on every atom moved 21 smaller cases' barriers by 1.2 kJ/mol (1.4%) on average, and by at most 4. The forces leave out the grid's response. Adding it, on a finer grid, moved 34 structures' free energies by 0.3 kJ/mol on average (0.4% of a typical barrier), and by at most 3.", "separate_reactants": {"about": "The zero of every level is the cluster alone at 1 mol/L, and the etchant together with its waters at 1 mol/L, each in the continuum.", "cluster": {"centre": "Si2", "centre's_charge": 0.92, "centre's_neighbours": [{"atoms": "Si2–Ge3", "group": "GeH₃, which leaves", "length_ang": 2.392, "bond_order": 0.96, "charge": 0.18}, {"atoms": "Si2–O1", "group": "OH", "length_ang": 1.669, "bond_order": 0.75, "charge": -0.91, "hydrogen_bonds_accepted": 0, "angle_from_the_leaving_atom": 112}, {"atoms": "Si2–H5", "group": "H", "length_ang": 1.482, "bond_order": 0.93, "charge": -0.16, "angle_from_the_leaving_atom": 111}, {"atoms": "Si2–H6", "group": "H", "length_ang": 1.488, "bond_order": 0.9, "charge": -0.18, "angle_from_the_leaving_atom": 110}], "highest_filled_eV": -9.682, "lowest_empty_eV": 0.951}, "etchant_with_its_waters": {"molecules": "F⁻ + 3 H₂O", "highest_filled_eV": -11.043, "imaginary_modes_counted_as_real_per_cm": ["44i"]}}, "mechanism": "associative: the centre takes a new group, and the bond breaks afterwards", "lowest_path_found": [{"point": "the reactants' complex", "molecules": "GeSiH₆O + F⁻ + 3 H₂O", "free_energy_at_25_C_kJ_per_mol": {"ωB97M-V": 22.3, "PBE0-D3(BJ)": 19.6, "r²SCAN-D4": 16.2, "ωB97M-V in C-PCM": 21.3}, "energy_without_thermal_terms_by_ωB97M-V_kJ_per_mol": -43.7, "centre": "Si2", "centre's_charge": 0.9, "centre's_neighbours": [{"atoms": "Si2–Ge3", "group": "GeH₃, which leaves", "length_ang": 2.395, "bond_order": 0.95, "charge": 0.16}, {"atoms": "Si2–O1", "group": "OH", "length_ang": 1.654, "bond_order": 0.77, "charge": -0.93, "hydrogen_bonds_accepted": 1, "angle_from_the_leaving_atom": 112}, {"atoms": "Si2–H9", "group": "H", "length_ang": 1.489, "bond_order": 0.9, "charge": -0.18, "angle_from_the_leaving_atom": 109}, {"atoms": "Si2–H10", "group": "H", "length_ang": 1.485, "bond_order": 0.92, "charge": -0.16, "angle_from_the_leaving_atom": 109}]}, {"point": "held point 1", "what": "No clearly lower saddle was found for this part, in which Si2–F4 forms. So B3LYP-D4 held that bond at a series of lengths, and relaxed each structure from its neighbour, starting from an arrangement that the learned potential had searched for. This is that scan's highest point.", "scan's_lengths_ang": [1.88, 1.95, 2.11, 2.27, 2.44], "scan's_B3LYP-D4_energies_above_a_minimum_with_the_bond_whole_kJ_per_mol": [10.6, 9.3, 8.5, 6.9, 3.8], "free_energy_at_25_C_kJ_per_mol": {"ωB97M-V": 31.6, "PBE0-D3(BJ)": 36.9, "r²SCAN-D4": 30.5, "CCSD(T)": 35.4, "ωB97M-V in C-PCM": 29.9}, "energy_without_thermal_terms_by_ωB97M-V_kJ_per_mol": -36.8, "centre": "Si2", "centre's_charge": 1.0, "centre's_neighbours": [{"atoms": "Si2–Ge3", "group": "GeH₃, which leaves", "length_ang": 2.415, "bond_order": 0.9, "charge": 0.11}, {"atoms": "Si2–O1", "group": "OH", "length_ang": 1.7, "bond_order": 0.7, "charge": -0.92, "hydrogen_bonds_accepted": 0, "angle_from_the_leaving_atom": 121}, {"atoms": "Si2–F4", "group": "F", "length_ang": 1.877, "bond_order": 0.31, "charge": -0.63, "hydrogen_bonds_accepted": 2, "angle_from_the_leaving_atom": 87}, {"atoms": "Si2–H9", "group": "H", "length_ang": 1.495, "bond_order": 0.86, "charge": -0.22, "angle_from_the_leaving_atom": 116}, {"atoms": "Si2–H10", "group": "H", "length_ang": 1.535, "bond_order": 0.8, "charge": -0.28, "angle_from_the_leaving_atom": 95}]}, {"point": "intermediate 1", "what": "an adduct", "molecules": "GeSiH₆OF⁻ + 3 H₂O", "free_energy_at_25_C_kJ_per_mol": {"ωB97M-V": 28.7, "PBE0-D3(BJ)": 34.8, "r²SCAN-D4": 29.7, "CCSD(T)": 35.3, "ωB97M-V in C-PCM": 22.0}, "energy_without_thermal_terms_by_ωB97M-V_kJ_per_mol": -42.6, "centre": "Si2", "centre's_charge": 0.96, "centre's_neighbours": [{"atoms": "Si2–Ge3", "group": "GeH₃, which leaves", "length_ang": 2.408, "bond_order": 0.92, "charge": 0.12}, {"atoms": "Si2–O1", "group": "OH", "length_ang": 1.8, "bond_order": 0.53, "charge": -0.92, "hydrogen_bonds_accepted": 1, "angle_from_the_leaving_atom": 96}, {"atoms": "Si2–F4", "group": "F", "length_ang": 1.867, "bond_order": 0.35, "charge": -0.67, "hydrogen_bonds_accepted": 1, "angle_from_the_leaving_atom": 86}, {"atoms": "Si2–H9", "group": "H", "length_ang": 1.485, "bond_order": 0.9, "charge": -0.2, "angle_from_the_leaving_atom": 122}, {"atoms": "Si2–H10", "group": "H", "length_ang": 1.489, "bond_order": 0.9, "charge": -0.2, "angle_from_the_leaving_atom": 117}]}, {"point": "saddle 1", "what": "Between the two ends of its descents, Si2–Ge3 breaks.", "unstable_mode_per_cm": "66i", "that_mode_mostly_changes": ["Si2–Ge3"], "free_energy_at_25_C_kJ_per_mol": {"ωB97M-V": 30.4, "PBE0-D3(BJ)": 37.3, "r²SCAN-D4": 30.6, "CCSD(T)": 33.8, "ωB97M-V in C-PCM": 21.3}, "energy_without_thermal_terms_by_ωB97M-V_kJ_per_mol": -36.3, "centre": "Si2", "centre's_charge": 1.34, "centre's_neighbours": [{"atoms": "Si2–Ge3", "group": "GeH₃, which leaves", "length_ang": 3.154, "bond_order": 0.28, "charge": -0.31}, {"atoms": "Si2–O1", "group": "OH", "length_ang": 1.65, "bond_order": 0.75, "charge": -0.91, "hydrogen_bonds_accepted": 1, "angle_from_the_leaving_atom": 86}, {"atoms": "Si2–F4", "group": "F", "length_ang": 1.665, "bond_order": 0.53, "charge": -0.63, "hydrogen_bonds_accepted": 0, "angle_from_the_leaving_atom": 175}, {"atoms": "Si2–H9", "group": "H", "length_ang": 1.471, "bond_order": 0.87, "charge": -0.2, "angle_from_the_leaving_atom": 77}, {"atoms": "Si2–H10", "group": "H", "length_ang": 1.471, "bond_order": 0.87, "charge": -0.2, "angle_from_the_leaving_atom": 79}]}, {"point": "intermediate 2", "what": "an intermediate with the bond broken and a new group on the centre", "molecules": "SiH₃OF + GeH₃⁻ + 3 H₂O", "free_energy_at_25_C_kJ_per_mol": {"ωB97M-V": 20.3, "PBE0-D3(BJ)": 26.7, "r²SCAN-D4": 18.5, "CCSD(T)": 22.4, "ωB97M-V in C-PCM": 10.4}, "energy_without_thermal_terms_by_ωB97M-V_kJ_per_mol": -43.5, "centre": "Si2", "centre's_charge": 1.44, "centre's_neighbours": [{"atoms": "Si2–Ge3", "group": "GeH₃, which leaves", "length_ang": 4.401, "bond_order": 0, "charge": -0.4}, {"atoms": "Si2–O1", "group": "OH", "length_ang": 1.62, "bond_order": 0.84, "charge": -0.94, "hydrogen_bonds_accepted": 0, "angle_from_the_leaving_atom": 91}, {"atoms": "Si2–F4", "group": "F", "length_ang": 1.638, "bond_order": 0.58, "charge": -0.59, "hydrogen_bonds_accepted": 1, "angle_from_the_leaving_atom": 83}, {"atoms": "Si2–H9", "group": "H", "length_ang": 1.473, "bond_order": 0.89, "charge": -0.18, "angle_from_the_leaving_atom": 153}, {"atoms": "Si2–H10", "group": "H", "length_ang": 1.475, "bond_order": 0.87, "charge": -0.21, "angle_from_the_leaving_atom": 39}]}, {"point": "saddle 2", "what": "Between the two ends of its descents, H8 moves from O1 to Ge3.", "unstable_mode_per_cm": "1170i", "that_mode_mostly_changes": ["O1–H8", "Ge3–H8"], "free_energy_at_25_C_kJ_per_mol": {"PBE0-D3(BJ)": 27.7, "r²SCAN-D4": 12.3, "CCSD(T)": 26.8, "ωB97M-V in C-PCM": 14.7}, "energy_without_thermal_terms_by_ωB97M-V_kJ_per_mol": -22.8, "centre": "Si2", "centre's_charge": 1.43, "centre's_neighbours": [{"atoms": "Si2–Ge3", "group": "GeH₃, which leaves", "length_ang": 4.187, "bond_order": 0, "charge": -0.13}, {"atoms": "Si2–O1", "group": "OH", "length_ang": 1.612, "bond_order": 0.87, "charge": -0.95, "hydrogen_bonds_accepted": 2, "angle_from_the_leaving_atom": 38}, {"atoms": "Si2–F4", "group": "F", "length_ang": 1.637, "bond_order": 0.59, "charge": -0.61, "hydrogen_bonds_accepted": 0, "angle_from_the_leaving_atom": 109}, {"atoms": "Si2–H9", "group": "H", "length_ang": 1.479, "bond_order": 0.88, "charge": -0.2, "angle_from_the_leaving_atom": 142}, {"atoms": "Si2–H10", "group": "H", "length_ang": 1.48, "bond_order": 0.87, "charge": -0.21, "angle_from_the_leaving_atom": 76}], "other_changing_bonds": [{"atoms": "O1–H8", "length_ang": 1.227, "bond_order": 0.4}, {"atoms": "Ge3–H8", "length_ang": 1.867, "bond_order": 0.52}]}, {"point": "the products' complex", "molecules": "SiH₂OF⁻ + GeH₄ + 3 H₂O", "free_energy_at_25_C_kJ_per_mol": {"ωB97M-V": -53.5, "PBE0-D3(BJ)": -38.1, "r²SCAN-D4": -53.8, "CCSD(T)": -50.9, "ωB97M-V in C-PCM": -54.1}, "energy_without_thermal_terms_by_ωB97M-V_kJ_per_mol": -112.1, "centre": "Si2", "centre's_charge": 1.4, "centre's_neighbours": [{"atoms": "Si2–Ge3", "group": "GeH₄, which leaves", "length_ang": 4.306, "bond_order": 0, "charge": 0.38}, {"atoms": "Si2–O1", "group": "O", "length_ang": 1.583, "bond_order": 1.0, "charge": -1.08, "hydrogen_bonds_accepted": 2}, {"atoms": "Si2–F4", "group": "F", "length_ang": 1.65, "bond_order": 0.56, "charge": -0.62, "hydrogen_bonds_accepted": 0}, {"atoms": "Si2–H9", "group": "H", "length_ang": 1.489, "bond_order": 0.84, "charge": -0.23}, {"atoms": "Si2–H10", "group": "H", "length_ang": 1.489, "bond_order": 0.84, "charge": -0.24}]}], "barrier": {"at_25_C_kJ_per_mol": {"ωB97M-V": 31.6, "PBE0-D3(BJ)": 37.3, "r²SCAN-D4": 30.6, "LC-ωPBE-D3(BJ)": 59.1, "CCSD(T)": 35.4, "ωB97M-V in C-PCM": 29.9}, "range_over_the_methods_kJ_per_mol": 29.2, "that_range_as_percent_of_ωB97M-V's_barrier": 92, "by_ωB97M-V_it_runs": "from the separate reactants to held point 1", "its_parts_by_ωB97M-V_kJ_per_mol": {"energy_in_a_vacuum": -111.7, "the_continuum": 74.9, "zero_point_energy": 12.1, "thermal_enthalpy": -2.7, "minus_T_times_entropy": 59.0}, "the_same_rise_by_the_structures'_B3LYP-D4_kJ_per_mol": 54.0}, "rates": [{"barrier_by_ωB97M-V_kJ_per_mol": 31.6, "log10_of_the_rate_per_second_with_1_mol_per_L_of_etchant": {"ωB97M-V": 7.3, "PBE0-D3(BJ)": 6.3, "r²SCAN-D4": 7.4, "LC-ωPBE-D3(BJ)": 2.4, "CCSD(T)": 6.6, "ωB97M-V in C-PCM": 7.5}, "log10_of_the_dilute_rate_constant_from_the_separate_reactants_by_ωB97M-V_L_per_mol_s": 7.3}, {"celsius": 80, "barrier_by_ωB97M-V_kJ_per_mol": 42.2, "log10_of_the_rate_per_second_with_1_mol_per_L_of_etchant": {"ωB97M-V": 6.6, "PBE0-D3(BJ)": 5.8, "r²SCAN-D4": 6.8, "LC-ωPBE-D3(BJ)": 2.5, "CCSD(T)": 6.1, "ωB97M-V in C-PCM": 6.9}}], "net_reaction": {"about": "That bond's reaction with the neutral reagent, between separate molecules in the continuum with no explicit water, each at 1 mol/L but for water, which is pure. Against eight measured equilibria, ωB97M-V's net reactions are 28 kJ/mol (109%) too favourable for the four in which HF replaces a borate's OH, and 6 (47%) off on average for the rest. Against the NBS tables (Wagman et al., J. Phys. Chem. Ref. Data 11, Suppl. 2, 1982), ωB97M-V in SMD hydrates a lone HF 14 kJ/mol (43%) too weakly, and a water 4 kJ/mol (16%) too strongly, which by itself makes the side with HF too high.", "smiles": "F + O[SiH2][GeH3] >> O[SiH2]F + [GeH4]", "free_energy_at_25_C_kJ_per_mol": {"ωB97M-V": -136.2, "PBE0-D3(BJ)": -117.9, "r²SCAN-D4": -133.3, "CCSD(T)": -132.5, "ωB97M-V in C-PCM": -137.8}, "energy_without_thermal_terms_by_ωB97M-V_kJ_per_mol": -130.7}, "starts_in_the_search": 9567, "doubts": ["Some of these results are doubtful; see the notes after them."], "series": ["Si–GeH₃, with H or OH on the centre, in which what changes is the number of OH groups on the centre", "MH₂(OH)–M′H₃, in which what changes is the elements M and M′", "SiH₂(OH)–GeH₃ with each etchant"], "structures_ang": {"the separate cluster": ["O 0.333 -1.542 1.382", "Si -0.451 -0.952 0.032", "Ge 0.114 1.328 -0.421", "H 1.301 -1.498 1.406", "H -1.893 -1.094 0.346", "H -0.136 -1.789 -1.157", "H 1.632 1.480 -0.653", "H -0.284 2.247 0.753", "H -0.616 1.819 -1.689"], "the reactants' complex": ["O 1.519 -0.041 1.003", "Si 0.241 -0.052 2.053", "Ge -1.796 0.668 1.020", "F 1.185 -1.337 -1.116", "O 0.278 0.677 -2.485", "O 1.588 2.323 -0.616", "O -0.776 -2.946 -0.479", "H 1.417 -0.589 0.149", "H 0.036 -1.406 2.638", "H 0.593 0.880 3.155", "H -2.215 -0.252 -0.147", "H -2.950 0.663 2.049", "H -1.674 2.101 0.462", "H 0.672 0.652 -3.369", "H 0.624 -0.136 -2.020", "H 1.123 1.868 -1.353", "H 1.677 1.610 0.048", "H -0.034 -2.335 -0.734", "H -1.508 -2.350 -0.259"], "held point 1": ["O -2.322 1.910 0.047", "Si -0.795 1.847 -0.700", "Ge 1.218 1.491 0.587", "F -1.002 -0.018 -0.683", "O 0.773 -1.668 -1.879", "O -0.978 -1.368 1.674", "O 0.775 -3.252 0.476", "H -2.719 1.040 0.194", "H -0.671 1.711 -2.183", "H -0.698 3.379 -0.669", "H 0.895 1.164 2.072", "H 2.140 2.741 0.638", "H 2.122 0.321 0.113", "H 1.611 -1.180 -1.908", "H 0.133 -1.027 -1.494", "H -0.478 -0.783 2.264", "H -1.038 -0.863 0.833", "H 0.185 -2.666 0.997", "H 0.851 -2.779 -0.381"], "intermediate 1": ["O -0.926 2.192 0.198", "Si -1.522 0.502 0.030", "Ge -0.161 -0.403 1.798", "F -2.059 -1.258 -0.284", "O 2.002 -0.458 -1.868", "O -0.025 -2.433 -1.572", "O 1.706 1.924 -0.368", "H -1.061 2.584 1.074", "H -1.077 0.515 -1.386", "H -2.939 0.815 0.364", "H 0.522 0.673 2.687", "H 0.989 -1.303 1.280", "H -0.969 -1.304 2.772", "H 1.825 0.332 -1.312", "H 1.264 -1.083 -1.699", "H 0.330 -3.111 -0.977", "H -0.801 -2.060 -1.090", "H 2.148 1.783 0.483", "H 0.754 2.092 -0.130"], "saddle 1": ["O 1.428 0.745 -0.298", "Si 1.956 -0.552 -1.170", "Ge -1.074 -1.415 -1.311", "F 3.588 -0.227 -1.116", "O 1.042 0.342 2.427", "O -0.993 1.917 -0.397", "O -1.674 0.494 1.876", "H 0.518 1.131 -0.425", "H 1.946 -1.848 -0.475", "H 1.720 -0.519 -2.622", "H -1.842 -1.660 0.084", "H -2.181 -0.391 -1.869", "H -1.712 -2.700 -2.024", "H 1.302 0.528 1.496", "H 1.383 1.092 2.938", "H -1.503 1.483 -1.101", "H -1.332 1.496 0.432", "H -0.735 0.416 2.172", "H -1.838 -0.331 1.383"], "intermediate 2": ["O 0.205 0.677 -2.369", "Si -1.203 1.274 -1.834", "Ge 0.174 1.081 2.341", "F -2.185 0.050 -1.366", "O 1.987 -0.203 -0.663", "O -1.394 -1.594 0.943", "O 0.930 -2.652 -0.051", "H 0.903 0.351 -1.715", "H -1.896 1.924 -2.960", "H -1.058 2.125 -0.639", "H 1.540 1.378 1.538", "H -0.329 2.598 2.239", "H 0.863 1.274 3.776", "H 1.659 -1.111 -0.435", "H 1.857 0.319 0.154", "H -0.996 -0.821 1.430", "H -1.833 -1.181 0.179", "H 0.052 -2.340 0.290", "H 0.724 -3.150 -0.857"], "saddle 2": ["O 0.320 0.299 1.055", "Si 0.750 0.332 2.608", "Ge -0.848 -2.223 -0.298", "F 2.352 0.030 2.754", "O 2.039 0.638 -1.153", "O -1.255 1.961 -0.432", "O -0.360 0.699 -2.741", "H -0.138 -0.730 0.569", "H 0.563 1.671 3.206", "H 0.093 -0.733 3.399", "H -2.259 -2.786 0.129", "H -1.107 -2.056 -1.851", "H -0.027 -3.570 -0.327", "H 1.324 0.656 -1.823", "H 1.540 0.540 -0.313", "H -0.916 2.868 -0.385", "H -0.679 1.440 0.181", "H -0.750 1.183 -1.973", "H -0.643 -0.221 -2.606"], "the products' complex": ["O -0.251 -1.506 -0.671", "Si -0.041 -1.315 -2.229", "Ge 0.565 2.350 -0.050", "F -0.885 -0.018 -2.801", "O 1.610 -1.213 1.162", "O -2.156 -0.345 0.732", "O -0.481 -0.673 2.978", "H 1.465 1.413 -0.873", "H -0.563 -2.434 -3.062", "H 1.362 -1.015 -2.625", "H -0.886 2.242 -0.547", "H 1.052 3.801 -0.218", "H 0.631 1.959 1.435", "H 0.936 -1.311 0.418", "H 2.055 -0.372 0.981", "H -1.457 -0.777 0.151", "H -2.129 0.592 0.488", "H 0.328 -0.864 2.452", "H -1.155 -0.515 2.279"]}, "notes_on_the_results": {"doubts": ["The highest point of the climb is held point 1, and no saddle, so the barrier is only a rough one."]}, "run_times": ["search by a learned potential (OrbMol-v2) plus a model of solvation, 4 runs (10 to 19 atoms): 97 to 903 s each on 16 vCPUs (AMD EPYC, Intel Xeon).", "convergence of saddles, with the descents to their ends, by B3LYP-D4 in C-PCM water, in PySCF, 3 runs (19 atoms): 257 to 740 s each on 8 vCPUs (AMD EPYC, Intel Xeon).", "relaxation of the lowest candidates by B3LYP-D4 in C-PCM water, in PySCF, 4 runs (19 atoms): 199 to 319 s each on 8 vCPUs (AMD EPYC).", "vibrations by B3LYP-D4 in C-PCM water, in PySCF, 8 runs (19 atoms): 230 to 359 s each on 16 vCPUs (AMD EPYC, Intel Xeon).", "def2-TZVPD single points in PySCF, in four functionals in SMD water, and in ωB97M-V also in C-PCM and a vacuum, 13 runs (2 to 19 atoms): 11 to 351 s each on 4 vCPUs (AMD EPYC, Intel Xeon).", "relaxed scan of a bond by B3LYP-D4 in C-PCM water, in PySCF (19 atoms): 231 s on 8 vCPUs (AMD EPYC).", "search by a learned potential (OrbMol-v2) plus a model of solvation, 4 runs (2 to 9 atoms): 11 to 99 s each on 4 vCPUs (AMD EPYC).", "relaxation of the lowest candidates by B3LYP-D4 in C-PCM water, in PySCF, 5 runs (2 to 10 atoms): 12 to 149 s each on 4 vCPUs (AMD EPYC, Intel Xeon).", "vibrations by B3LYP-D4 in C-PCM water, in PySCF, 5 runs (2 to 10 atoms): 7 to 129 s each on 4 vCPUs (AMD EPYC, Intel Xeon)."]}